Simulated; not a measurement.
{"formula": "Mg5Zr", "space_group": "P4/mmm", "property": "plasma frequency and Fermi velocity", "method": {"name": "r²SCAN", "program": "The DFT code and BoltzTraP2 26.3.1", "known_error": "In our tests on 28 metals, its plasma frequencies missed the measured ones by 13% in the median and were mostly too high, most of all in the magnets Fe and FeSn, at 1.7 and 2.6 times the measured."}, "notes": ["BoltzTraP2 interpolated the bands from 360 irreducible k-points. The sums over the Fermi surface are at 300 K, without spin–orbit coupling. The plasma frequency is Drude's, unscreened. All electrons are taken to have one mean free path λ, which isn't calculated. Correlations that make electrons heavier are left out."], "structure": {"cell": {"a": 3.223, "c": 12.884}, "sites": [["Mg", "1a", 0, 0, 0], ["Mg", "2g", 0, 0, 0.3315], ["Mg", "2h", 0.5, 0.5, 0.165], ["Zr", "1d", 0.5, 0.5, 0.5]], "relaxed_in": "r²SCAN", "starting_structure": "a calculated one from the Alexandria database"}, "values": {"plasma_frequency_eV": 4.76, "rms_fermi_velocity_1e5_m_per_s": 6.78, "resistivity_times_mean_free_path_1e-16_ohm_m2": 15.5, "lowest_plasma_frequency_eV": 3.65, "highest_plasma_frequency_eV": 5.22, "resistivity_times_mean_free_path_along_best_axis_1e-16_ohm_m2": 13.2, "resistivity_times_mean_free_path_along_worst_axis_1e-16_ohm_m2": 23.9}, "ground_state": {"method": "r²SCAN", "program": "dft", "energy_above_hull_meV_per_atom": 18, "magnetic_order": "none"}, "notes_on_the_results": {"notes": ["The plasma frequency is 5.22 eV in the ab plane and 3.65 along c, with a root mean square of 4.76. On their own k-mesh, these sums have 0.42 states per eV and atom at the Fermi level.", "The resistivity times λ is 13.2 × 10⁻¹⁶ Ω m² in the ab plane and 23.9 along c, with a harmonic mean of 15.5."]}, "run_times": {"this_property": ["r²SCAN single point with band energies, 2 runs (6 atoms, 324 k-points): 9 s (bands at 72 k-points) and 9 s (bands at 162 k-points) on 4 vCPUs (AMD EPYC).", "r²SCAN single point with band energies, 3 runs (6 atoms, 324 k-points): from 4 s (bands at 320 k-points) to 7 s (bands at 360 k-points) on 16 vCPUs (AMD EPYC), summing to 18 s.", "BoltzTraP2, band interpolation and Boltzmann transport, 3 runs (6 atoms): from 6 s (7 bands, 72 irreducible k-points) to 8 s (7 bands, 360 irreducible k-points) on 4 vCPUs (AMD EPYC), summing to 21 s.", "Together these used 7.4 vCPU-minutes."]}}